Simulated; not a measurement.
{"material": "amorphous Zr₃₆Ta₃₃Si₃₁ oxide", "family": "amorphous high-κ oxides", "design": {"base": "Zr", "second": "Si", "second_percent": 31, "third": "Ta", "third_percent": 33, "fourth": null, "fourth_percent": 0, "nitrogen": 0}, "nominal_atomic_percent": {"O": 68.4, "Si": 9.79, "Ta": 10.43, "Zr": 11.37}, "method": "One cell of this glass, which learned potentials quenched from the melt and DFT then relaxed. One cell's values scatter about the glass's. Springs kept the hot anions from pairing. So fast a quench leaves more disorder than a real glass has, and the composition may really crystallise or unmix. VASP then calculated the cells in r²SCAN+rVV10 at one k-point, without spin. A cell counts as relaxed if no force is over 0.15 eV/Å. A learned potential proposes how the ions follow a strain or a field, and directions in which it slides are pinned. That can leave one cell's modulus a fifth too high. The moduli are Voigt's averages, an upper bound. Neighbours are counted within 1.32 times the cation's usual distance to its three nearest anions, and their means are over the cations. The mean bond length averages each kind of bond's median. The formation energy is from the elements' crystals and molecules, whose runs had their own cutoff and k-meshes, with no correction. The electrons' responses are plain r²SCAN's. The spectrum is of independent electrons on a finer mesh, with the empty bands raised by HSE06's shift. Tauc's line is fitted where α is 30,000 to 200,000 per cm, and no gap is given where it ends well below the cells' lowest transitions. The index is at 633 nm, from ε∞ in a finite field, with that spectrum's dispersion.", "check_against_measurements": {"summary": "Against measurements on dense films and bulk glasses of oxides and oxynitrides, this method's mean error, and its root-mean-square error in a change, were: density 1% low and 5% (45 cases); Young's modulus 18% low and 21% (29 cases); index 1% high and 3% (34 cases); dielectric constant κ 3% low and 37% (76 cases); Tauc gap 13% low and 23% (31 cases, and 1 with no value). Over amorphous materials of all sorts, they were 1% high and 2% for 50 bond lengths, and 1% high and 13% for 53 coordination numbers. No formation energy or thermal conductivity was compared.", "properties": {"density": {"bar": "met", "least_change_taken_as_resolved": "12%"}, "Young's modulus": {"bar": "missed, with an error in a change of 21% (23% among films), against a bar of 11% and 64% for predicting no change", "least_change_taken_as_resolved": "26%"}, "refractive index": {"bar": "missed, with an error in a change of 4.1% among films, against a bar of 3.5% and 19% for predicting no change", "least_change_taken_as_resolved": "7%"}, "dielectric constant κ": {"bar": "missed, with an error in a change of 37% (45% among films), against a bar of 15% and 90% for predicting no change", "least_change_taken_as_resolved": "57%"}, "Tauc gap": {"bar": "missed, with an error in a change of 23%, against a bar of 9% and 39% for predicting no change", "least_change_taken_as_resolved": "26%"}, "mean bond length": {"bar": "missed, with an error in a change of 2.7% among films, against a bar of 2% and 22% for predicting no change", "least_change_taken_as_resolved": "4%"}, "mean coordination number": {"bar": "missed, with an error in a change of 13% (15% among films), against a bar of 10% and 69% for predicting no change", "least_change_taken_as_resolved": "17%"}}}, "known_limit": "In the comparison with measurements, five of nine films with much La or Zr had a calculated κ of 1.6 to 1.8 times the measured one, though two of LaLuO₃ had a third too little. So a rise in κ that comes from adding either may not be real.", "atoms_in_the_cell": {"O": 67, "Si": 10, "Ta": 10, "Zr": 11}, "density_g_per_cm3": 4.934, "youngs_modulus_gpa": 76.408, "mean_coordination": 5.129, "mean_bond_length_angstrom": 1.926, "formation_energy_ev_per_atom": -3.211, "bulk_modulus_gpa": 56.011, "shear_modulus_gpa": 30.02, "failures": [], "structure_from_the_learned_potential": {"cubic_cell_side_angstrom": 11.218, "positions_angstrom": {"O": [[5.071, 4.744, 3.075], [3.342, 5.122, 10.995], [3.255, 1.86, 9.632], [3.324, 10.983, 4.462], [8.2, 8.658, 2.985], [0.672, 9.412, 9.2], [3.562, 6.502, 4.277], [9.188, 1.837, 0.499], [7.738, 1.725, 7.103], [10.368, 5.253, 7.927], [7.077, 10.884, 5.482], [3.797, 4.278, 8.061], [5.488, 9.339, 3.994], [2.519, 7.948, 10.839], [9.058, 3.727, 2.786], [7.084, 7.058, 11.157], [9.02, 4.833, 10.602], [1.978, 11.185, 7.695], [4.817, 1.699, 5.787], [0.914, 3.375, 8.659], [10.196, 1.31, 6.67], [10.226, 7.282, 6.04], [9.344, 2.996, 9.004], [10.791, 5.434, 3.775], [10.508, 3.606, 5.644], [9.629, 8.416, 0.495], [10.474, 10.725, 0.456], [6.886, 10.6, 8.031], [3.077, 8.865, 8.426], [1.788, 5.154, 6.539], [7.391, 3.585, 5.381], [8.92, 1.556, 4.367], [1.746, 1.028, 1.153], [8.974, 11.2, 9.324], [9.44, 9.224, 7.84], [4.328, 10.771, 2.04], [7.036, 7.512, 8.576], [10.951, 9.33, 3.02], [3.852, 2.13, 3.165], [1.4, 2.241, 4.445], [3.002, 8.765, 3.128], [1.171, 8.995, 6.598], [4.963, 8.15, 10.138], [2.459, 2.44, 6.771], [3.739, 4.06, 5.295], [6.659, 1.814, 3.254], [8.422, 11.192, 2.223], [6.737, 1.017, 10.24], [9.19, 9.777, 5.275], [0.256, 11.079, 4.916], [7.447, 7.897, 5.908], [9.251, 6.15, 1.8], [3.549, 10.39, 10.515], [7.248, 9.531, 10.393], [0.571, 0.981, 9.884], [0.082, 3.192, 11.169], [8.126, 5.358, 6.803], [9.549, 7.365, 9.565], [0.442, 5.817, 10.651], [4.48, 2.515, 0.505], [5.788, 5.715, 5.404], [7.177, 3.042, 1.158], [8.144, 5.775, 4.13], [1.128, 7.36, 4.493], [10.635, 1.557, 2.546], [6.222, 3.847, 9.791], [2.018, 6.54, 2.109]], "Si": [[7.344, 10.935, 9.515], [2.907, 4.036, 6.739], [2.402, 7.324, 3.535], [7.316, 5.211, 5.397], [3.562, 8.901, 9.957], [9.344, 5.257, 3.149], [4.531, 5.264, 4.501], [6.552, 8.092, 9.964], [1.7, 9.597, 7.949], [4.092, 9.945, 3.419]], "Ta": [[11.165, 1.406, 0.61], [8.878, 6.602, 0.026], [1.734, 1.607, 8.598], [10.759, 4.295, 9.571], [2.035, 6.301, 0.262], [7.35, 9.162, 4.622], [3.187, 1.613, 4.797], [9.523, 9.679, 1.967], [8.547, 1.932, 2.401], [10.852, 1.561, 4.786]], "Zr": [[0.057, 5.593, 5.701], [6.707, 1.638, 5.331], [11.112, 9.01, 5.091], [7.776, 2.746, 10.444], [4.32, 3.667, 9.877], [8.659, 10.962, 6.999], [5.428, 3.028, 2.203], [8.788, 7.233, 7.566], [10.071, 9.493, 9.849], [3.551, 0.658, 0.599], [9.054, 3.262, 6.956]]}}, "structure_relaxed_by_dft": {"cubic_cell_side_angstrom": 11.192, "positions_angstrom": {"O": [[5.104, 4.757, 3.08], [3.265, 5.062, 10.939], [3.231, 1.859, 9.594], [3.32, 10.933, 4.441], [8.201, 8.612, 2.95], [0.683, 9.388, 9.207], [3.553, 6.485, 4.292], [9.181, 1.842, 0.517], [7.701, 1.703, 7.099], [10.412, 5.299, 7.902], [7.037, 10.852, 5.447], [3.826, 4.24, 8.017], [5.473, 9.28, 3.941], [2.539, 7.895, 10.83], [9.022, 3.706, 2.813], [7.098, 7.04, 11.128], [9.0, 4.808, 10.57], [1.972, 11.14, 7.679], [4.776, 1.659, 5.797], [0.919, 3.379, 8.649], [10.176, 1.32, 6.658], [10.17, 7.285, 5.988], [9.338, 3.015, 8.96], [10.767, 5.421, 3.772], [10.505, 3.596, 5.623], [9.667, 8.379, 0.504], [10.432, 10.711, 0.454], [6.883, 10.551, 8.001], [3.084, 8.815, 8.41], [1.804, 5.148, 6.513], [7.352, 3.58, 5.404], [8.865, 1.563, 4.406], [1.726, 1.048, 1.203], [8.963, 0.032, 9.279], [9.447, 9.227, 7.803], [4.313, 10.732, 2.013], [7.004, 7.518, 8.54], [10.968, 9.302, 3.005], [3.86, 2.098, 3.142], [1.405, 2.268, 4.396], [2.977, 8.725, 3.11], [1.148, 8.941, 6.603], [4.988, 8.224, 10.163], [2.433, 2.428, 6.741], [3.746, 4.025, 5.264], [6.62, 1.812, 3.257], [8.389, 11.155, 2.245], [6.704, 1.014, 10.214], [9.163, 9.78, 5.221], [0.271, 11.071, 4.919], [7.431, 7.873, 5.874], [9.198, 6.122, 1.809], [3.455, 10.38, 10.491], [7.321, 9.516, 10.369], [0.55, 0.986, 9.876], [0.102, 3.214, 11.147], [8.14, 5.353, 6.811], [9.511, 7.378, 9.526], [0.349, 5.848, 10.666], [4.466, 2.513, 0.495], [5.768, 5.708, 5.444], [7.158, 3.001, 1.158], [8.116, 5.763, 4.145], [1.119, 7.334, 4.505], [10.592, 1.539, 2.584], [6.231, 3.845, 9.779], [2.009, 6.479, 2.129]], "Si": [[7.339, 10.923, 9.481], [2.913, 4.018, 6.709], [2.388, 7.284, 3.535], [7.298, 5.208, 5.424], [3.546, 8.882, 9.952], [9.311, 5.24, 3.161], [4.537, 5.257, 4.505], [6.567, 8.091, 9.95], [1.704, 9.552, 7.943], [4.075, 9.899, 3.385]], "Ta": [[11.15, 1.423, 0.576], [8.897, 6.588, 0.027], [1.717, 1.605, 8.551], [10.735, 4.332, 9.54], [1.992, 6.265, 0.279], [7.333, 9.134, 4.576], [3.169, 1.59, 4.777], [9.528, 9.659, 1.962], [8.5, 1.917, 2.415], [10.833, 1.58, 4.718]], "Zr": [[0.06, 5.601, 5.698], [6.666, 1.627, 5.328], [11.088, 8.994, 5.08], [7.778, 2.734, 10.412], [4.319, 3.654, 9.846], [8.648, 10.945, 6.959], [5.41, 3.04, 2.193], [8.761, 7.246, 7.543], [10.045, 9.491, 9.825], [3.523, 0.669, 0.6], [9.037, 3.213, 6.918]]}}, "run_times": ["melt and quench on the learned potential PET-MAD-S 1.6 (with VASP's single points, to correct its pressure), 6 runs (98 to 102 atoms): 5,933 to 6,656 s each on 4 vCPUs (AMD EPYC, Intel Xeon).", "r²SCAN+rVV10 relaxation in VASP, 6 runs (98 to 102 atoms): 404 to 1,413 s each on 16 vCPUs (AMD EPYC, Intel Xeon).", "r²SCAN response to a field in VASP, 4 runs (98 atoms): 2,611 to 3,160 s each on 16 vCPUs (AMD EPYC).", "r²SCAN+rVV10 force constants in VASP, 4 runs (98 atoms): 456 to 921 s each on 16 vCPUs (AMD EPYC).", "r²SCAN+rVV10 elastic constants in VASP, 5 runs (98 to 102 atoms): 624 to 1,591 s each on 16 vCPUs (AMD EPYC, Intel Xeon).", "HSE06 levels in VASP, 4 runs (98 atoms): 310 to 538 s each on 16 vCPUs (AMD EPYC).", "r²SCAN optical spectrum in VASP, 4 runs (98 atoms): 636 to 972 s each on 16 vCPUs (AMD EPYC, Intel Xeon).", "r²SCAN+rVV10 elastic constants in VASP, with no result: 1,078 s on 16 vCPUs (AMD EPYC)."]}